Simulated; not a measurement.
{"formula": "Hg3VO2F6", "space_group": "C2/m", "property": "magnetic ground state among collinear orders", "method": {"name": "r²SCAN+U+rVV10 (U = 1 eV on V)", "program": "dft", "known_error": "On oxides and halides with a U in our tests, it told rightly whether a magnet has a net moment or is an antiferromagnet in 158 of 184, missed measured ordered moments by 0.3 μB on average, and gave an order to 10 of 11 that really have none. Its competing phases and elements may have used any of our builds. Put on one zero, their energies agreed within 0.13 meV per atom in nine of ten, but about one magnetic run in fifty ended in another state."}, "notes": ["The moments are spins alone, and a site's is that within a sphere whose radius is about 0.4 of its atom's shortest bond.", "The values with spin–orbit coupling rest on a further run, with no atom moved and the spins started along c. All the others leave it out.", "In our tests on five chlorides and bromides, the gap in r²SCAN with a U was up to 1.5 eV too narrow. We have tested no fluoride, whose gap may be several eV too narrow.", "A U can give moments to a compound with one d electron that really has none, as it does the metal SrVO₃, and VO₂, whose ions really pair.", "With a U, an order of the d orbitals can distort a crystal far more than it really does."], "caution": "Some of these results are doubtful; see the notes after them.", "values": {"magnetic_order": "ferromagnetic", "kind_of_order_is_decided_in_this_method": false, "net_moment_μB_per_formula_unit": 1.0, "magnetisation_T": 0.069, "site_moments_μB": {"V": 0.79}, "with_spin_orbit": {"sizes_of_spin_moments_μB": {"V": 0.79}, "net_spin_moment_μB_per_formula_unit": 1.0}, "without_it_on_the_same_k_points": {"sizes_of_spin_moments_μB": {"V": 0.79}, "net_spin_moment_μB_per_formula_unit": 1.0}, "list_of_orders_from_another_structure_or_filling": [{"order": "spins opposed in all of the V–V pairs at 5.58 Å and all at 5.60 Å", "energy_meV_per_magnetic_atom": -0.1}, {"order": "parallel spins", "energy_meV_per_magnetic_atom": 0}, {"order": "spins opposed in all of the V–V pairs at 5.58 Å and half at 5.60 Å", "energy_meV_per_magnetic_atom": 0.1}, {"order": "spins opposed in all of the V–V pairs at 5.58 Å and none at 5.60 Å", "energy_meV_per_magnetic_atom": 0.2}]}, "structure": {"cell": {"a": 8.595, "b": 7.186, "c": 5.602, "beta": 103.08}, "sites": [["Hg", "2a", 0, 0, 0], ["Hg", "4f", 0.25, 0.25, 0.5], ["V", "2b", 0, 0.5, 0], ["O", "4i", 0.1613, 0, 0.3367], ["F", "4i", 0.2827, 0, 0.853], ["F", "8j", 0.0359, 0.3228, 0.7829]], "relaxed_in": "r²SCAN+U+rVV10 (U = 1 eV on V)", "starting_structure": "a calculated one, made by putting other elements into a structure from the Materials Project or the Crystallography Open Database and relaxing it with the learned potential PET-OMat"}, "ground_state": {"method": "r²SCAN+U+rVV10", "program": "dft", "energy_above_hull_meV_per_atom": 0}, "notes_on_the_results": {"notes": ["By their coarse meshes of k-points, the list's energies can be several meV off.", "The runs in the list of orders may have had another structure, spin state or filling of the orbitals than the ground state, so their energies needn't measure the coupling of its spins.", "The lowest orders that were compared lie within 1 meV per magnetic atom of each other, so in this method the crystal would order only below about 10 K, if at all, unless other pairs of spins couple more strongly.", "The crystal's structure is within 0.1 Å of space group R-3m.", "The crystal's relaxation began in space group R-3m with 12 atoms in the primitive cell, and didn't keep that symmetry.", "The magnetic order is undecided, since the lowest states are too close to rank with confidence.", "This is the lowest state found from 11 collinear starts. The list's distances and energies, per V, are from rougher runs with fewer k-points, on the structure to which parallel spins first relaxed. With the two compared states relaxed and with the full k-points, the best other state lies 0.2 meV per V higher. The two may differ in their structure, moments or orbitals as well as their order, so that needn't be a coupling of the spins, and the lead may be smaller. In the rougher runs, an opposed order at +0.2 meV per V has a gap in r²SCAN+U+rVV10 that is 0.08 eV wider than parallel spins'. The list leaves out further states.", "Parallel spins end 9.7 meV per V lower from a later start than from an earlier one, which may come from another structure, other moments or another filling of the orbitals.", "The electrons with a U may settle in several states, and this is the lowest that a search found in this cell. The orbitals with a U have less symmetry than the starting structure, and the atoms were free to follow."]}}